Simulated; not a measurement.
{"series": "Exchange of Me in SiMe3(NC4H8) with a co-reactant, in the gas", "what_changes": "the co-reactant", "about": "These values are gathered from the members' own records, and the series may have further members that aren't given here. A pair of members is compared in the methods that have both. The methods disagree on it if two put it in opposite orders, each by more than any stated margin, and it's otherwise too close to tell if one is within that margin. Signs are counted likewise. A percentage is null where the mean size is within the margin. Agreement between methods doesn't show that they're right.", "quantities": [{"quantity": "the reaction's enthalpy at 298 K, in kJ/mol", "methods_and_checks": ["Single points, in Gaussian bases, on PBE0-D3(BJ) structures, with shared vibrational and spin–orbit terms. CCSD(T) is in a triple-zeta basis, with MP2's correction to quadruple zeta. A member may never have been made. The check that follows covers only the members that are marked as within it. On 30 measured exchange enthalpies (nearly all the mean, per ligand, of replacing all of a centre's halides, methyls or hydrides with HF or water), ωB97M-V is off by a mean of 5 kJ/mol (11%), and passes the marks that were set beforehand."], "members": [{"member": "HF, which leaves F on the centre and gives H–Me", "note": "It's within the check.", "ωB97M-V": -162.4, "PBE0-D3(BJ)": -153.5, "r²SCAN-D4": -167.0, "ωB97M(2)": -162.1, "CCSD(T)": -162.0}, {"member": "NH3, which leaves NH2 on the centre and gives H–Me", "note": "It's within the check.", "ωB97M-V": -64.3, "PBE0-D3(BJ)": -60.4, "r²SCAN-D4": -65.5, "ωB97M(2)": -64.9, "CCSD(T)": -65.3}, {"member": "H2O, which leaves OH on the centre and gives H–Me", "note": "It's within the check.", "ωB97M-V": -110.4, "PBE0-D3(BJ)": -103.8, "r²SCAN-D4": -114.4, "ωB97M(2)": -111.1, "CCSD(T)": -111.4}], "agreement": {"margin": 4.0, "all methods": {"on_each_member's_sign": {"agree": 3, "disagree": 0}, "on_each_pair's_order": {"agree": 3, "disagree": 0}}, "PBE0-D3(BJ) against ωB97M-V": {"on_each_member's_sign": {"agree": 3, "disagree": 0}, "on_each_pair's_order": {"agree": 3, "disagree": 0}, "mean_difference": 6.47, "mean_absolute_difference_as_percent_of_the_mean_size": 5.8, "mean_absolute_difference_in_changes_between_members_as_percent_of_their_mean_size": 5.1}, "r²SCAN-D4 against ωB97M-V": {"on_each_member's_sign": {"agree": 3, "disagree": 0}, "on_each_pair's_order": {"agree": 3, "disagree": 0}, "mean_difference": -3.27, "mean_absolute_difference_as_percent_of_the_mean_size": 2.9, "mean_absolute_difference_in_changes_between_members_as_percent_of_their_mean_size": 3.5}, "ωB97M(2) against ωB97M-V": {"on_each_member's_sign": {"agree": 3, "disagree": 0}, "on_each_pair's_order": {"agree": 3, "disagree": 0}, "mean_difference": -0.333, "mean_absolute_difference_as_percent_of_the_mean_size": 0.5, "mean_absolute_difference_in_changes_between_members_as_percent_of_their_mean_size": 1.0}, "CCSD(T) against ωB97M-V": {"on_each_member's_sign": {"agree": 3, "disagree": 0}, "on_each_pair's_order": {"agree": 3, "disagree": 0}, "mean_difference": -0.533, "mean_absolute_difference_as_percent_of_the_mean_size": 0.7, "mean_absolute_difference_in_changes_between_members_as_percent_of_their_mean_size": 1.4}}}, {"quantity": "the saddle point's enthalpy over the separate reactants at 298 K, in kJ/mol", "methods_and_checks": ["Single points, in Gaussian bases, on PBE0-D3(BJ) structures, with shared vibrational and spin–orbit terms. CCSD(T) is in a triple-zeta basis, with MP2's correction to quadruple zeta. A member may never have been made. The check that follows covers only the members that are marked as within it. A check on 9 measured activation energies (of β-hydride elimination from alkyls of B, Al and Ga, and of the decay of SiH4, Si2H6 and GeH4) missed its marks, as only 5 gave a saddle in PBE0. With ωB97M-V added for such saddles, 9 of the same cases give one, and ωB97M-V is off by a mean of 10 kJ/mol (6.3%), and most on Si2H6, whose saddle lies under its products. Its changes between like molecules are 83% off, and too few are clear for a verdict. Any complex of the two reactants isn't calculated here. Where a Lewis acid meets a base such as NH3 or H2O, the barrier from their complex can be higher by 100 kJ/mol or more."], "members": [{"member": "HF, which leaves F on the centre and gives H–Me", "ωB97M-V": 121.6, "PBE0-D3(BJ)": 118.5, "r²SCAN-D4": 106.5, "ωB97M(2)": 129.6, "CCSD(T)": 136.0}, {"member": "NH3, which leaves NH2 on the centre and gives H–Me", "ωB97M-V": 205.4, "PBE0-D3(BJ)": 196.3, "r²SCAN-D4": 194.6, "ωB97M(2)": 211.4, "CCSD(T)": 211.2}, {"member": "H2O, which leaves OH on the centre and gives H–Me", "ωB97M-V": 178.9, "PBE0-D3(BJ)": 172.4, "r²SCAN-D4": 162.9, "ωB97M(2)": 185.8, "CCSD(T)": 188.0}], "agreement": {"margin": 4.0, "all methods": {"on_each_member's_sign": {"agree": 3, "disagree": 0}, "on_each_pair's_order": {"agree": 3, "disagree": 0}}, "PBE0-D3(BJ) against ωB97M-V": {"on_each_member's_sign": {"agree": 3, "disagree": 0}, "on_each_pair's_order": {"agree": 3, "disagree": 0}, "mean_difference": -6.23, "mean_absolute_difference_as_percent_of_the_mean_size": 3.7, "mean_absolute_difference_in_changes_between_members_as_percent_of_their_mean_size": 7.2}, "r²SCAN-D4 against ωB97M-V": {"on_each_member's_sign": {"agree": 3, "disagree": 0}, "on_each_pair's_order": {"agree": 3, "disagree": 0}, "mean_difference": -14.0, "mean_absolute_difference_as_percent_of_the_mean_size": 8.3, "mean_absolute_difference_in_changes_between_members_as_percent_of_their_mean_size": 6.2}, "ωB97M(2) against ωB97M-V": {"on_each_member's_sign": {"agree": 3, "disagree": 0}, "on_each_pair's_order": {"agree": 3, "disagree": 0}, "mean_difference": 6.97, "mean_absolute_difference_as_percent_of_the_mean_size": 4.1, "mean_absolute_difference_in_changes_between_members_as_percent_of_their_mean_size": 2.4}, "CCSD(T) against ωB97M-V": {"on_each_member's_sign": {"agree": 3, "disagree": 0}, "on_each_pair's_order": {"agree": 3, "disagree": 0}, "mean_difference": 9.77, "mean_absolute_difference_as_percent_of_the_mean_size": 5.8, "mean_absolute_difference_in_changes_between_members_as_percent_of_their_mean_size": 10.3}}}]}